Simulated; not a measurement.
{"formula": "LuMnO3", "space_group": "P6_3cm", "property": "relaxed structure and ground state", "method": {"name": "optB86b-vdW", "program": "VASP 6.6.1", "in_general": "The crystal is relaxed with density functional theory in VASP, a plane-wave PAW code, using optB86b-vdW, a nonlocal van der Waals functional, with spin. DFT starts from a learned potential's guess (PET-MAD or PET-OMat) where that lies near the starting structure, and from the starting structure too where the guess goes far. A few collinear magnetic orders are tried wherever a moment survives, and the relaxation keeps the starting symmetry unless such an order lowers it. All this is at 0 K, for perfectly ordered crystals, without zero-point energy, spin–orbit coupling or a Hubbard U. VASP gives the energies, forces and stresses, and our own optimiser moves the atoms and the cell, with the stress corrected for the finite cutoff.", "caveats": ["This functional's exchange is a GGA's, which makes a magnetic insulator's gap far too narrow, or closes it. In our test rev-vdW-DF2 gave NiCl₂ 1.0 eV, where HSE06 gave 4.2."]}, "notes": ["This functional's exchange is a GGA's, which makes a magnetic insulator's gap far too narrow, or closes it. In our test rev-vdW-DF2 gave NiCl₂ 1.0 eV, where HSE06 gave 4.2."], "values": {"volume_Å3_per_atom": 11.87, "density_g_per_cm3": 7.77, "formation_energy_eV_per_atom": -2.825, "band_gap_eV": 0.58, "least_direct_gap_eV": 0.58, "magnetic_order": "ferrimagnetic", "net_spin_moment_μB_per_formula_unit": 1.33, "largest_atomic_spin_moment_μB": 3.04}, "structure": {"cell": {"a": 5.994, "c": 11.446}, "sites": [["Lu", "2a", 0, 0, 0], ["Lu", "4b", "1/3", "2/3", 0.0491], ["Mn", "6c", 0.3338, 0, 0.2782], ["O", "2a", 0, 0, 0.3026], ["O", "4b", "1/3", "2/3", 0.2573], ["O", "6c", 0.3023, 0, 0.1144], ["O", "6c", 0.3636, 0, 0.4415]], "relaxed_in": "optB86b-vdW", "starting_structure": "a measured one from the Crystallography Open Database", "before_relaxation": {"space_group": "P6_3cm", "cell": {"a": 6.038, "c": 11.361}, "sites": [["Lu", "2a", 0, 0, 0], ["Lu", "4b", "1/3", "2/3", 0.0436], ["Mn", "6c", 0.3355, 0, 0.2747], ["O", "2a", 0, 0, 0.3024], ["O", "4b", "1/3", "2/3", 0.2549], ["O", "6c", 0.307, 0, 0.1097], ["O", "6c", 0.3614, 0, 0.4377]]}}, "measured": ["Measured at 293 K: a = 6.038 Å and c = 11.361 Å (Acta Crystallographica E, 2001; COD 2200582). The relaxed volume is 0.7% smaller. In the measured cell, the relaxed fractional coordinates put every atom within 0.04 Å of its measured place."], "notes_on_the_results": {"notes": ["Relaxed LuMnO₃: space group P6_3cm, 30 atoms in the primitive cell, 11.87 Å³ per atom, 7.77 g/cm³", "Neighbours: Lu1 and Lu2 have 7 O at 2.23 to 2.38 Å. Mn has 5 O (2 at 1.88, 2 at 2.01 and 1 at 2.02 Å) [MnO₅ trigonal bipyramid]. O1 and O2 have 3 Mn at 2.01 to 2.02 Å and 1 Lu at 2.26 to 2.38 Å. O3 and O4 have 1 Mn at 1.88 Å and 3 Lu at 2.23 to 2.28 Å. The shortest Lu–Mn distance is 3.23 Å, Mn–Mn 3.46 Å and Lu–Lu 3.46 Å.", "Formation energy: −2.825 eV per atom, from hcp Lu (space group P6_3/mmc), antiferromagnetic γ-Mn (space group I4/mmm, not its usual form) and O₂ molecules.", "Magnetism: undecided, since the lowest states are too close to rank with confidence. One has opposed spins and no net moment, and the results here are for another, which is ferrimagnetic, with a net moment of 1.33 μB per formula unit (μ₀M = 0.262 T). Spins are opposed in 2/3 of the Mn–Mn pairs at 3.46 Å. The moments within atomic spheres, whose radii are about 0.4 of each atom's shortest bond and so grow with it, are Mn 3.04 and −2.91; O4 0.03 and −0.03 μB.", "This is the lowest state found from 11 collinear starts. On the structure relaxed from parallel spins, rougher runs with fewer k-points give the states these energies in meV per Mn, by the share of Mn–Mn pairs that are opposed: this order (2/3 at 3.49 Å and 2/9 at 6.05 Å), −84; 2/3 at 3.49 Å and 28% at 6.05 Å, −84; 2/3 at 3.49 Å and 2/3 at 6.05 Å, −79; 4/9 at 3.49 Å and 72% at 6.05 Å, −53; parallel, 0. With each relaxed and with the full k-points, this state lies 91 meV per Mn below parallel spins. The gap depends on the order: in optB86b-vdW and on the same k-points, the other state, with opposed spins and no net moment, has a gap that is 0.09 eV narrower. The list leaves out further states, from −44 up. In the list, the state at 0 is a metal.", "Band gap (optB86b-vdW): 0.58 eV, direct, at Γ. Both edges belong to the majority spin. The valence bands are as high at a point near k = (0.26, 0, 0), to within 0.01 eV. Here k is in the reciprocal axes of the conventional cell."], "on_the_method": {"caveats": ["Its ground state is ferrimagnetic by opposed spins, unequal in size or number, on sites that are all alike in the starting structure."]}}, "run_times": {"this_calculation": ["VASP, optB86b-vdW single point, 18 runs (spin-polarised): from 2.8 min (30 atoms, 18 k-points, light settings) to 50 min (60 atoms, 54 k-points) on 32 vCPUs, summing to 4.4 h.", "The learned potential PET-OMat, finite-difference Hessian to precondition DFT's relaxation, 3 runs: from 13 s (30 atoms) to 19 s (60 atoms) on 4 vCPUs (AMD EPYC), summing to 46 s.", "VASP, optB86b-vdW relaxation, 3 runs (spin-polarised): from 25 min (30 atoms, 32 k-points, 6 steps) to 92 min (60 atoms, 16 k-points, 5 steps) on 32 vCPUs, summing to 2.4 h.", "VASP, optB86b-vdW single point with band energies (30 atoms, 108 k-points, bands at 126 k-points, spin-polarised): 65 min on 32 vCPUs (AMD EPYC).", "Together these used 252 vCPU-hours."]}}